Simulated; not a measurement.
{"formula": "Sr2AcPaP4", "space_group": "P2/m", "property": "refractive index and optical absorption", "method": {"name": "r²SCAN+rVV10 by independent particles, moved to HSE06's gap, without excitons, local fields, phonons or spin–orbit coupling", "program": "dft", "known_error": "In our tests on 54 crystals with direct gaps over 1.2 eV, it missed the refractive index measured below the gap by 3% on average, while Abbe numbers were about a quarter too high, and absorption near the edge was often only half the measured."}, "notes": ["If p, d or f levels of Pa form a band edge, spin–orbit coupling mixes them, which can brighten a weak or forbidden transition, though not one that parity forbids, and can shrink the spread between polarisations. r²SCAN+rVV10 misplaces the f levels of Pa, so the transitions from or to them are unreliable.", "The onsets share the error of HSE06's gap. In our three tests on gaps that end in an empty f level, HSE06 without spin–orbit coupling lay 0 to 1.1 eV above the measured optical gap.", "The remaining notes are on the crystal's structure and ground state.", "Few compounds of Pa have been made, so a missing competing phase is likelier than usual."], "caution": "Some of these results are doubtful; see the notes after them.", "values": {"refractive_index_at_long_wavelengths": 3.31, "electronic_permittivity": 11.0, "refractive_index_at_589_nm": 3.51, "refractive_index_at_589_nm_by_polarisation": {"along a": 3.1, "perpendicular to the ab plane": 3.8, "along b": 3.6}, "birefringence_at_long_wavelengths": 0.289, "birefringence_at_589_nm": 0.699, "abbe_number": null, "onset_of_direct_absorption_at_1_per_μm_eV": 1.06, "onset_above_band_gap_eV": 0.33, "onset_of_direct_absorption_at_10_per_μm_eV": 1.55, "direct_absorption_at_589_nm_per_μm": 32, "efficiency_of_an_ideal_solar_cell_0.5_μm_thick_by_direct_absorption_percent": 19.2}, "structure": {"cell": {"a": 7.412, "b": 4.285, "c": 7.444, "beta": 109.36}, "sites": [["Sr", "1a", 0, 0, 0], ["Sr", "1f", 0, 0.5, 0.5], ["Ac", "1e", 0.5, 0.5, 0], ["Pa", "1g", 0.5, 0, 0.5], ["P", "2m", 0.2728, 0, 0.7289], ["P", "2n", 0.2805, 0.5, 0.2811]], "relaxed_in": "r²SCAN+rVV10", "starting_structure": "a calculated one from the Alexandria database"}, "ground_state": {"method": "r²SCAN+rVV10", "program": "dft", "energy_above_hull_meV_per_atom": 42, "magnetic_order": "none"}, "notes_on_the_results": {"notes": ["Every transition is moved up by 0.22 eV, which makes the least direct gap 0.91 eV, as in HSE06. The band gap in HSE06 is 0.73 eV, and without phonons nothing is absorbed between the two.", "The transition across r²SCAN+rVV10's least direct gap, at Γ, is weak: its Kane energy 2|p|²/m is 0.31 eV, as a mean over polarisations. The first transition at that point whose mean Kane energy is 1 eV or more lies 1.88 eV higher.", "Some polarisation reaches 1 per μm at 0.96 eV, and at 1.37 eV all of them do, a spread of 0.42 eV. The first polarisation lies along b and the last at 8° from a, 90° apart.", "Up to 8 eV, the mean ε₂, smoothed by 0.1 eV, has peaks of 11 at 1.9 eV and 9.0 at 5.7 eV.", "Light of 589 nm lies above the direct gap, so the index there is the real part of a complex one, which we haven't tested and which can change fast with the wavelength. The mean index doesn't rise from 656 nm to 486, where it is 3.63 and 2.87, so it has no Abbe number.", "Sunlight (AM1.5G) offers 58.7 mA/cm² above the band gap of 0.73 eV, of which a film 500 nm thick on a mirror, with no reflection at its front, absorbs 46.4 by direct transitions. With only the radiative loss of a perfect absorber with that gap, a film's efficiency would be 19.2%.", "Spin–orbit coupling, which is left out, narrows the least direct gap by 0.09 eV, and may move the onsets by as much.", "The remaining notes are on the crystal's structure and ground state.", "At its size, the gap in r²SCAN+rVV10 is typically 20 to 40% too narrow, by our tests, and can be under half the real one."]}, "run_times": {"this_property": ["HSE06 single point with band energies (8 atoms, 80 k-points, bands at 5 k-points): 4.7 min on 16 vCPUs (Intel Xeon).", "r²SCAN+rVV10 single point with independent-particle optics, 2 runs (8 atoms, 128 k-points): 86 s (1 k-point for the optics, 47 empty bands) and 33 min (75 empty bands, k·p interpolation between the k-points) on 4 vCPUs (Intel Xeon).", "Together these used 3.5 vCPU-hours."]}}